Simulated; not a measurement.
{"formula": "CaPd5", "space_group": "P6/mmm", "property": "electric field gradients and quadrupole couplings", "method": {"name": "r²SCAN", "program": "our DFT code", "known_error": "In our tests on 74 crystals, 83 quadrupole couplings of various elements lay typically 10% from the measured ones, and within 25% four times in five, though small ones can be far off."}, "notes": ["The gradients are for atoms at rest. Vzz is the tensor's principal value of largest size. A coupling is the size of eQVzz/h, for the isotope's tabulated quadrupole moment Q (Stone, IAEA, INDC(NDS)-0833, 2021). A site's number counts its element's sites in the structure's order."], "caution": "Some of these results are doubtful; see the notes after them.", "structure": {"cell": {"a": 5.298, "c": 4.417}, "sites": [["Ca", "1a", 0, 0, 0], ["Pd", "2c", "1/3", "2/3", 0], ["Pd", "3g", 0.5, 0, 0.5]], "relaxed_in": "r²SCAN", "starting_structure": "a guess, made by putting other elements into another crystal's structure, and relaxing or resizing it with learned potentials"}, "values": {"sites": {"Ca": {"Vzz_1e21_V_per_m2": 2.57, "asymmetry": 0.0, "Vzz_axis": "along c", "isotope": "43Ca", "quadrupole_coupling_size_MHz": 2.53, "highest_NQR_line_MHz": 0.543}, "Pd1": {"Vzz_1e21_V_per_m2": -0.63, "asymmetry": 0.0, "isotope": "105Pd", "quadrupole_coupling_size_MHz": 10.1, "highest_NQR_line_MHz": 3.03}, "Pd2": {"Vzz_1e21_V_per_m2": 1.05, "asymmetry": 0.19, "isotope": "105Pd", "quadrupole_coupling_size_MHz": 16.7, "highest_NQR_line_MHz": 4.99}}}, "ground_state": {"method": "r²SCAN", "program": "our DFT code", "energy_above_hull_meV_per_atom": 8, "magnetic_order": "none"}, "notes_on_the_results": {"notes": ["The gradient at Pd1 and Pd2 is what is left of large parts that cancel. In our repeats of gradients over 0.3 × 10²¹ V/m² that passed our other checks, our DFT code's and VASP's sizes differed by over a quarter at 3 of 36 sites of Pd and 12 of 55 of Pt.", "At Pd1 and Pd2, a coarser mesh of k-points may change the gradient by up to a quarter, or by 0.04 × 10²¹ V/m² where it is small.", "The remaining notes are on the crystal's structure and ground state.", "The crystal's relaxation began in space group P-62m with 6 atoms in the primitive cell, and ended within 0.03 Å of the higher symmetry of space group P6/mmm.", "Learned potentials relaxed some other structures of this formula and put them higher, and DFT didn't calculate them, so one may still be lower."]}, "run_times": {"this_property": ["Our DFT code, r²SCAN single point with electric field gradients (6 atoms, 4,864 k-points): 9 s on 16 vCPUs (Intel Xeon).", "Our DFT code, r²SCAN single point with electric field gradients (6 atoms, 2,160 k-points): 28 s on 4 vCPUs (Intel Xeon).", "Together these used 4.3 vCPU-minutes."]}}